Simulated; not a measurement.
{"formula": "KMnF3", "space_group": "Pm-3m", "property": "lattice thermal conductivity", "of": {"temperature_K": 300}, "method": {"name": "harmonic phonons by finite displacements in r²SCAN+U", "program": "Our DFT code for the forces and phonopy 4.13 for the interpolation, with our own scripts for the force constants and sums", "known_error": "In our tests of r²SCAN, 11 of 136 crystals with a measured structure had an imaginary mode, and in 7 crystals whose lowest mode was at 20i to 73i cm⁻¹, VASP's lay within 9 cm⁻¹ of it."}, "notes": ["The remaining notes are on the crystal's structure and ground state.", "In our tests on five chlorides and bromides, the gap in r²SCAN with a U was up to 1.5 eV too narrow. We have tested no fluoride, whose gap may be several eV too narrow.", "r²SCAN+U can choose the wrong magnetic order, or give one to a crystal that really has none."], "caution": "Some of these results are doubtful; see the notes after them.", "values": {"conductivity_W_per_m_K": null}, "structure": {"cell": {"a": 4.197}, "sites": [["K", "1a", 0, 0, 0], ["Mn", "1b", 0.5, 0.5, 0.5], ["F", "3c", 0, 0.5, 0.5]], "relaxed_in": "r²SCAN+U (U = 1.7 eV on Mn)", "starting_structure": "a measured one from the Crystallography Open Database"}, "ground_state": {"method": "r²SCAN+U", "program": "our DFT code", "energy_above_hull_meV_per_atom": 0, "magnetic_order": "antiferromagnetic"}, "notes_on_the_results": {"notes": ["No conductivity was calculated, since the Boltzmann equation needs every phonon to be real.", "There are imaginary modes at 3 of the 10 wavevectors that were calculated. The lowest calculated mode is 56i cm⁻¹ at R. It has 100% of its kinetic energy on F. F moves furthest. So the crystal would distort at 0 K, unless zero-point motion prevents it. Heat can make such a structure stable, which harmonic phonons can't show."]}, "run_times": {"this_property": ["Our DFT code, r²SCAN+U single point, 6 runs (10 atoms, 4×4×4 k-mesh, spin-polarised): 7 to 20 s each on 4 vCPUs (AMD EPYC), summing to 80 s.", "Our DFT code, r²SCAN+U single point, 19 runs (spin-polarised): from 9 s (20 atoms, 32 k-points) to 20 s (40 atoms, 16 k-points) on 16 vCPUs (AMD EPYC), summing to 5.1 min.", "Our DFT code, PBEsol+U single point, 2 runs (10 atoms, spin-polarised): 6 s (4×4×4 k-mesh) and 6 s (7×7×7 k-mesh) on 4 vCPUs (AMD EPYC).", "Our DFT code, PBEsol+U relaxation (10 atoms, 4×4×4 k-mesh, spin-polarised, 4 steps): 6 s on 4 vCPUs (AMD EPYC).", "Our DFT code, PBEsol+U single point with band energies, 2 runs (10 atoms, 7×7×7 k-mesh, spin-polarised): 10 s (bands at 12 k-points) and 12 s (bands at 33 k-points) on 4 vCPUs (AMD EPYC).", "Our DFT code, PBEsol+U DFPT permittivity and Born charges with their ground state (10 atoms, 4×4×4 k-mesh, spin-polarised): 35 s on 4 vCPUs (AMD EPYC).", "phonopy, phonon spectrum and thermal properties from given force constants (5 atoms): 2 s on 4 vCPUs (AMD EPYC).", "phonopy, phonon density of states from given force constants (5 atoms): 3 s on 4 vCPUs (AMD EPYC).", "Together these used 92 vCPU-minutes."]}}